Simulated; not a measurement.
{"formula": "TeO2", "space_group": "Pbca", "property": "point defect", "of": {"defect": "interstitial H"}, "method": {"name": "HSE06 supercell at one k-point, with the atoms held where r²SCAN+rVV10 left them after a search in PBEsol, and corrected for its size", "program": "VASP 6.6.1, with our DFT code for the band gap and the permittivities, and pydefect 0.10.1 for the correction", "known_error": "Hydrogen's levels were 0.09 eV from measured ones on average in eight semiconductors, though in wide gaps it came out deep where a shallow state is also seen."}, "notes": ["Charges from +1 to −1 were calculated, in a supercell of 96 atoms whose images lie 11.2 Å apart. There, at one mean-value k-point, away from Γ, VASP relaxed 14 defect structures with PBEsol, and then, with r²SCAN+rVV10, the best at each charge that the defect held. A relaxation stops, often at its first step in the second functional, once it is predicted to gain under 4 meV more in the first or 8 meV in the second, and that gain is counted. One that runs out of steps may have up to 50 meV left. The size correction (after Kumagai and Oba) uses a static permittivity of 8 to 23 by axis.", "Only its likeliest places were calculated, so a lower one may have been missed. Only the nearest neighbours are listed, so longer bonds may be left out.", "The remaining notes are on the crystal's structure and ground state.", "A real form can lie above another if it is made at high pressure or temperature. DFT can also misrank two forms, as r²SCAN puts rutile above anatase, and hcp Co above bcc.", "The gap in r²SCAN+rVV10 is typically 20 to 30% too narrow, by our tests."], "caution": "Some of these results are doubtful; see the notes after them.", "structure": {"cell": {"a": 5.359, "b": 5.61, "c": 12.159}, "sites": [["Te", "8c", 0.0205, 0.123, 0.1177], ["O", "8c", 0.139, 0.1697, 0.9715], ["O", "8c", 0.2137, 0.0808, 0.6666]], "relaxed_in": "r²SCAN+rVV10", "starting_structure": "a measured one from the Crystallography Open Database"}, "values": {"host_band_gap_eV": 3.29, "stable_charges": null, "transition_levels": [{"charges": "+1/-1", "above_valence_band_eV": null, "below_conduction_band_eV": null}]}, "ground_state": {"method": "r²SCAN+rVV10", "program": "our DFT code", "energy_above_hull_meV_per_atom": 7, "magnetic_order": "none"}, "notes_on_the_results": {"notes": ["VASP then ran HSE06 on three of the defect's structures and on the perfect cell, with the atoms held. Those are the states that were stable in r²SCAN or might become so, and the hybrid hasn't tested any other charge. The valence-band top is the perfect cell's highest level, moved by r²SCAN's step from its k-point to the true top, and the gap of 3.3 eV is HSE06's by our DFT code. These values leave out spin–orbit coupling, which narrows the ground state's gap by 0.07 eV.", "As the Fermi level rises through the gap, the defect's charge seems to go from +1 to −1. (+1/−1) isn't settled: at a charge of 0, the study in r²SCAN, with self-interaction taken out, traps its electron, and the hybrid binds it less than that study does, and by under 0.6 eV if at all, on a structure from that study. Whatever that state's energy, the charges +1 and −1 cross 2.98 eV above the valence-band top and 0.31 eV below the conduction-band bottom, so the donor level is at least that deep. The charge of −1 may not be stable at all, since the state at a charge of 0 may lie lower.", "Counting from the valence-band top, the study from r²SCAN+rVV10's energies, in the same gap, has (+1/−1) at 2.89 eV.", "At a charge of +1, it has 1 O at 1.02 Å. At a charge of −1, it has 1 Te at 1.69 Å and 1 O at 1.98 Å, and one O atom has moved 0.9 Å away from it.", "At a charge of −1, HSE06 leaves a force of 0.9 eV/Å, net of any in the perfect cell, on an atom, so that state might gain up to some tenths of an eV by relaxing.", "These further numbers aren't settled. A state at a charge of 0 isn't counted, since a carrier is bound less than in r²SCAN with its self-interaction taken out. If it is counted, then by HSE06's own states, at +1, 0 and −1, (+1/0) lies 0.10 eV inside the conduction band.", "HSE06 often makes so wide a gap too narrow, by a few tenths of an eV or, in the widest, by over 2 eV, so levels may lie further from one edge or both than is given, and one just inside the true gap may be missed.", "The remaining notes are on the crystal's structure and ground state.", "The crystal lies 7 meV per atom above another structure of this formula, a measured one (COD 1530871) in space group P4_32_12, whose strongest bonds, judged by their lengths, form a three-dimensional network."]}, "run_times": {"this_property": ["Our DFT code, r²SCAN single point, 2 runs (24 atoms): 9 s (24 k-points) and 24 s (100 k-points) on 4 vCPUs (AMD EPYC).", "Our DFT code, r²SCAN single point with band energies (24 atoms, 24 k-points, bands at 70 k-points): 13 s on 16 vCPUs (AMD EPYC).", "Our DFT code, r²SCAN single point with band energies, 2 runs (24 atoms): 12 s (24 k-points, bands at 12 k-points) and 24 s (64 k-points, bands at 4 k-points) on 4 vCPUs (AMD EPYC).", "Our DFT code, HSE06 single point with band energies (24 atoms, 24 k-points, bands at 1 k-point): 91 s on 16 vCPUs (AMD EPYC).", "Our DFT code, r²SCAN DFPT Γ-point phonons, permittivity and Born charges with their ground state (24 atoms, 48 k-points, further k-points of its own for the field's response): 84 s on 16 vCPUs (AMD EPYC).", "pydefect, finite-size charge corrections, 20 runs: 2 to 8 s each on 4 vCPUs (AMD EPYC), summing to 71 s.", "Its runs, timed or not, include those on the perfect crystal, and the semilocal search for the defect's structures."]}}